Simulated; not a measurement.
{"formula": "Mg2Ni2Sn", "space_group": "Immm", "property": "orbital make-up of the electronic states", "method": {"name": "r²SCAN, with Löwdin's projections of the states", "program": "our DFT code", "known_error": "In our tests on 61 crystals, our DFT code and VASP agreed within 0.05 eV on a centre and 1 point on a share nine times in ten, but another choice of orbitals often changes a share by 10 to 60% of itself, and typically moves a centre by 0.1 eV, or by 0.3 for an early metal's d and 0.7 for a metal's p."}, "notes": ["Our DFT code projects the states on free atoms' orbitals, made orthogonal by Löwdin's method, and our own script averages over energy, so counts and shares are approximate.", "A shell's centre is the mean energy of the middle 80% of its filled states, over all its element's atoms, and its marks are the means around their 10% and 90% points. Its count includes its share of the bonds, so a formally empty shell has one too.", "Energies are from the Fermi level, and states are counted down to −12 eV, or −17 for Sn 5s and Sn 5p. A shell may have gaps between its marks, so its centre is a mean and needn't be a level. Weight in a distant band can pull a mark far out, and the centre too.", "Densities of states are of both spins, and are converged to about 5%, except beside narrow peaks and in dips. Those at the Fermi level are averaged over about 0.1 eV, so beside a steep edge they take in its tail.", "The rest of the states lies in shells that aren't named, such as most elements' outer s, or in no orbital, as between the atoms. Most metals' empty p shells aren't projected on, so their neighbours' counts and shares take in part of that weight.", "These states are calculated without spin–orbit coupling, which would split Sn 5p."], "values": {"filled_shells": {"Ni 3d": {"electrons_per_atom": 9.0, "centre_eV": -1.74, "lower_mark_eV": -2.9, "upper_mark_eV": -0.8}, "Sn 5s": {"electrons_per_atom": 1.6, "centre_eV": -8.16, "lower_mark_eV": -9.7, "upper_mark_eV": -2.9}, "Sn 5p": {"electrons_per_atom": 3.6, "centre_eV": -3.65, "lower_mark_eV": -5.7, "upper_mark_eV": -0.8}}, "states_at_the_fermi_level_per_eV_per_atom": 0.42, "mean_states_per_eV_per_atom_in_ranges_from_the_fermi_level": {"−1.5 to 0 eV": 1.1, "−0.3 to 0 eV": 0.51, "0 to 0.3 eV": 0.38, "0 to 1.5 eV": 0.34}, "shares_at_the_fermi_level_percent": {"Ni 3d": 47, "Sn 5p": 26, "Sn 5s": 2, "the rest": 25}, "states_at_the_fermi_level_per_eV_per_atom_of_its_element": {"Ni 3d": 0.5, "Sn 5s": 0.048, "Sn 5p": 0.54}}, "structure": {"cell": {"a": 4.129, "b": 5.207, "c": 7.695}, "sites": [["Mg", "4i", 0, 0, 0.3045], ["Ni", "4g", 0, 0.2726, 0], ["Sn", "2b", 0, 0.5, 0.5]], "relaxed_in": "r²SCAN", "starting_structure": "a calculated one from the Alexandria database"}, "ground_state": {"method": "r²SCAN", "program": "our DFT code", "energy_above_hull_meV_per_atom": 53, "magnetic_order": "none"}, "notes_on_the_results": {"notes": ["Within 1.5 eV of the Fermi level the density of states, per eV and atom and averaged over about 0.1 eV, is highest (2.82) at the lower end of that range. Within 1.5 eV of the Fermi level it is lowest (0.26) at +0.75 eV."]}, "run_times": {"this_property": ["Our DFT code, r²SCAN single point with density of states (5 atoms, 11×11×11 k-mesh, 20×20×20 k-mesh for the density of states): 21 s on 16 vCPUs (AMD EPYC)."]}}